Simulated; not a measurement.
{"formula": "Ti2GeSi", "space_group": "Amm2", "property": "surface energy and work function", "of": {"face": "(1 0 0)", "terminations": ["TiSi, with TiGe at 1.82 Å beneath it as cut", "TiGe, with TiSi at 1.82 Å beneath it as cut"]}, "method": {"name": "r²SCAN on a slab", "program": "dft", "known_error": "In our r²SCAN tests, work functions were 0.2 eV too low on average and up to 0.7 (37 faces of 16 crystals), and five elements' mean surface energies within 21% of measurement; compounds' are untested."}, "notes": ["The surface stress is rough: in our test on one face of a metal, it went from 0.8 to 1.9 N/m with the mesh and the thickness.", "The cut breaks 17.8 Ti–Ti (3.25 to 3.26 Å), 11.9 Ti–Ge (2.60 Å), 11.9 Ti–Si (2.59 Å) and 5.9 Ge–Si (2.46 Å) bonds per nm², for the two new faces together.", "The slab's two sides differ, so its energy and stress are their means, and any pair of numbers is in the order of the terminations.", "The slab is bare and stoichiometric. A learned potential (PET-OMat) chose its cut and starting positions, from which r²SCAN relaxed it, with its middle held. A reconstruction may have been missed, and no other thickness was tried."], "structure": {"cell": {"a": 3.633, "b": 3.563, "c": 9.473}, "sites": [["Ti", "2a", 0, 0, 0], ["Ti", "2b", 0.5, 0, 0.2858], ["Ge", "2a", 0, 0, 0.7285], ["Si", "2b", 0.5, 0, 0.5533]], "relaxed_in": "r²SCAN", "starting_structure": "a calculated one from the Alexandria database", "slab": {"atoms": 16, "thickness_A": 14.5, "surface_cell": {"a": 3.56, "b": 5.06, "gamma": 110.6}}}, "values": {"mean_surface_energy_J_per_m2": 1.72, "work_function_eV": [3.96, 4.01], "mean_tensile_surface_stress_averaged_over_directions_N_per_m": 2.5, "outer_atoms_move_out_from_slab_middle_A": [{"Ti": -0.12, "Si": 0.14}, {"Ti": -0.21, "Ge": 0.18}]}, "ground_state": {"method": "r²SCAN", "program": "dft", "energy_above_hull_meV_per_atom": 34, "magnetic_order": "none"}, "run_times": {"this_property": ["The learned potential PET-OMat, first guess at the structure, which DFT may not use (4 atoms): 7 s on 4 vCPUs (AMD EPYC).", "The learned potential PET-OMat, screening and relaxations of candidate slabs, 3 runs (at most 112 atoms): from 23 s (1 face) to 1.9 min (12 faces) on 16 vCPUs, summing to 2.9 min.", "r²SCAN relaxation in a fixed cell, 4 runs (cell with vacuum, 5 steps): from 14 s (12 atoms, 110 k-points) to 51 s (24 atoms, 64 k-points) on 16 vCPUs (AMD EPYC), summing to 1.8 min.", "r²SCAN single point, 2 runs (cell with vacuum): 30 s (16 atoms, 256 k-points) and 47 s (24 atoms, 121 k-points) on 16 vCPUs (AMD EPYC).", "r²SCAN single point, 5 runs: from 41 s (4 atoms, 4,608 k-points) to 62 s (4 atoms, 3,267 k-points) on 4 vCPUs (AMD EPYC), summing to 4.4 min.", "Together these used 1.9 vCPU-hours.", "These runs were for 4 cuts of its faces together."]}}